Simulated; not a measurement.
{"formula": "C5H5N5", "space_group": "P2_1/c", "property": "band gap", "method": {"name": "HSE06, without phonons or spin–orbit coupling, but for the values that name the coupling", "program": "dft", "known_error": "In our tests on crystals of molecules or rare-gas atoms, HSE06's gap was 2 to 4.6 eV narrower than our G₀W₀'s and 3.8 narrower than one measured band gap, though 0.3 above one edge of absorption."}, "notes": ["HSE06's band edges were sought on its k-mesh, at points where the ground state's bands lie at or near their edges, and where its own levels pointed to a narrower gap. So a place that symmetry doesn't fix is usually taken from those bands, and is only rough.", "Coordinates of k are in the reciprocal axes of the conventional cell."], "caution": "The crystal's structure or ground state is in some doubt; see the notes after the results.", "structure": {"cell": {"a": 10.32, "b": 7.494, "c": 7.314, "beta": 98.3}, "sites": [["C", "4e", 0.074, 0.0741, 0.3451], ["C", "4e", 0.2469, 0.1933, 0.5065], ["C", "4e", 0.2443, 0.7205, 0.4108], ["C", "4e", 0.3502, 0.6285, 0.3674], ["C", "4e", 0.3951, 0.5954, 0.8259], ["H", "4e", 0.0143, -0.0223, 0.2613], ["H", "4e", 0.1552, 0.6833, 0.462], ["H", "4e", 0.347, 0.2099, 0.5738], ["H", "4e", 0.3658, 0.0138, 0.8735], ["H", "4e", 0.4387, 0.0301, 0.2934], ["N", "4e", 0.042, 0.2332, 0.3966], ["N", "4e", 0.1522, 0.19, -0.0037], ["N", "4e", 0.2016, 0.0424, 0.4137], ["N", "4e", 0.2754, 0.6037, 0.8833], ["N", "4e", 0.443, 0.743, 0.3165]], "relaxed_in": "r²SCAN+rVV10", "starting_structure": "a measured one from the Crystallography Open Database"}, "values": {"band_gap_eV": 5.1, "gap_type": "indirect", "valence_top_at": "zone-boundary point k = (0.5, 0, 0)", "conduction_bottom_at": "near k = (0, 0.25, 0)", "least_direct_gap_eV": 5.13, "least_direct_gap_at": "Γ", "band_gap_with_spin_orbit_eV": 5.1}, "ground_state": {"method": "r²SCAN+rVV10", "program": "dft", "energy_above_hull_meV_per_atom": 347, "band_gap_eV": 4.2, "magnetic_order": "none"}, "notes_on_the_results": {"notes": ["Spin–orbit coupling doesn't change the gap in r²SCAN on this structure, and so is taken not to change HSE06's.", "The remaining notes are on the crystal's structure and ground state.", "The crystal's relaxation moved far from the starting structure.", "Its volume ends 10% smaller and its cell's c ends 18% shorter than in the measured structure from which it began. The calculation leaves out thermal and zero-point expansion.", "Another structure of this formula, a measured one (COD 7017744) in space group P2_1/c too, made of separate C₅H₅N₅ molecules whose atoms are bonded differently, lies 168 meV per atom below the crystal."]}, "run_times": {"this_property": ["HSE06 single point with band energies (60 atoms, 12 k-points, bands at 7 k-points): 38 s on 16 vCPUs (Intel Xeon).", "r²SCAN single point, 2 runs (60 atoms): 12 s (72 k-points) and 16 s (24 k-points) on 16 vCPUs.", "r²SCAN single point with band energies, 2 runs (60 atoms, 24 k-points): 27 s (bands at 29 k-points) and 38 s (bands at 57 k-points) on 16 vCPUs (Intel Xeon).", "r²SCAN+SOC single point with band energies (60 atoms, 24 k-points, with a search for the band edges over many further k-points): 42 s on 16 vCPUs (Intel Xeon).", "Together these used 46 vCPU-minutes.", "Of these, the runs added for a study of the band edges with spin–orbit coupling (methods run: r²SCAN, r²SCAN+SOC) used 36 vCPU-minutes.", "A calculation may also rest on runs that weren't added for it."]}}